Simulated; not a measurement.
{"formula": "YPt2Zn5", "space_group": "Immm", "property": "plasma frequency and Fermi velocity", "method": {"name": "r²SCAN", "program": "The DFT code and BoltzTraP2 26.3.1", "known_error": "In our tests on 28 metals, its plasma frequencies missed the measured ones by 13% in the median and were mostly too high, most of all in the magnets Fe and FeSn, at 1.7 and 2.6 times the measured."}, "notes": ["BoltzTraP2 interpolated the bands from 698 irreducible k-points. The sums over the Fermi surface are at 300 K, without spin–orbit coupling. The plasma frequency is Drude's, unscreened. All electrons are taken to have one mean free path λ, which isn't calculated. Correlations that make electrons heavier are left out."], "values": {"plasma_frequency_eV": 5.1, "rms_fermi_velocity_1e5_m_per_s": 7.03, "resistivity_times_mean_free_path_1e-16_ohm_m2": 13.9, "lowest_plasma_frequency_eV": 4.4, "highest_plasma_frequency_eV": 5.69, "resistivity_times_mean_free_path_along_best_axis_1e-16_ohm_m2": 11.3, "resistivity_times_mean_free_path_along_worst_axis_1e-16_ohm_m2": 18.2}, "structure": {"cell": {"a": 3.783, "b": 7.479, "c": 9.692}, "sites": [["Y", "2a", 0, 0, 0], ["Pt", "4j", 0.5, 0, 0.238], ["Zn", "2d", 0.5, 0, 0.5], ["Zn", "8l", 0, 0.1869, 0.3574]], "relaxed_in": "r²SCAN", "starting_structure": "a calculated one from the Alexandria database"}, "ground_state": {"method": "r²SCAN", "program": "dft", "energy_above_hull_meV_per_atom": 62, "magnetic_order": "none"}, "notes_on_the_results": {"notes": ["The plasma frequency is 5.69 eV along a, 5.14 along c and 4.40 along b, with a root mean square of 5.10. On their own k-mesh, these sums have 0.35 states per eV and atom at the Fermi level.", "The resistivity times λ is 11.3 × 10⁻¹⁶ Ω m² along a, 13.9 along c and 18.2 along b, with a harmonic mean of 13.9."]}, "run_times": {"this_property": ["r²SCAN single point with band energies (8 atoms, 384 k-points, bands at 106 k-points): 25 s on 4 vCPUs (AMD EPYC).", "r²SCAN single point with band energies, 4 runs (8 atoms, 384 k-points): from 12 s (bands at 268 k-points) to 15 s (bands at 698 k-points) on 16 vCPUs (AMD EPYC), summing to 54 s.", "BoltzTraP2, band interpolation and Boltzmann transport, 3 runs (8 atoms, 6 bands): from 9 s (268 irreducible k-points) to 12 s (698 irreducible k-points) on 4 vCPUs (AMD EPYC), summing to 31 s.", "Together these used 18 vCPU-minutes."]}}